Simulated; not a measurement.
{"formula": "HgCd2O3", "space_group": "R-3m", "property": "electric field gradients and quadrupole couplings", "method": {"name": "r²SCAN", "program": "dft", "known_error": "These runs use's own PAW data, which differ from the ground state's."}, "notes": ["The gradients are for atoms at rest. Vzz is the tensor's principal value of largest size. A coupling is the size of eQVzz/h, for the isotope's tabulated quadrupole moment Q (Stone, IAEA, INDC(NDS)-0833, 2021). A site's number counts its element's sites in the structure's order.", "Spin–orbit coupling is left out, which can move the gradients at and beside Hg. In our tests it moved some heavy elements' by next to nothing, and Bi's in Bi₂Se₃ by over half.", "We haven't compared a gradient at Hg with measurement, so the known error doesn't cover it.", "The remaining notes are on the crystal's structure and ground state.", "The gap of an oxide of Zn, Cd, In or tetravalent Sn in r²SCAN is often half the real one."], "values": {"sites": {"Hg": {"Vzz_1e21_V_per_m2": -76.7, "asymmetry": 0.0, "Vzz_axis": "along c (towards a neighbouring O)", "isotope": "201Hg", "quadrupole_coupling_size_MHz": 718, "highest_NQR_line_MHz": 359}, "Cd": {"Vzz_1e21_V_per_m2": 2.41, "asymmetry": 0.0}, "O1": {"Vzz_1e21_V_per_m2": -1.61, "asymmetry": 0.0, "isotope": "17O", "quadrupole_coupling_size_MHz": 0.995, "highest_NQR_line_MHz": 0.299}, "O2": {"Vzz_1e21_V_per_m2": 12.5, "asymmetry": 0.0, "isotope": "17O", "quadrupole_coupling_size_MHz": 7.73, "highest_NQR_line_MHz": 2.32}}}, "structure": {"cell": {"a": 3.42, "c": 26.828}, "sites": [["Hg", "3a", 0, 0, 0], ["Cd", "6c", 0, 0, 0.216], ["O", "3b", 0, 0, 0.5], ["O", "6c", 0, 0, 0.0736]], "relaxed_in": "r²SCAN", "starting_structure": "a calculated one from the Alexandria database"}, "ground_state": {"method": "r²SCAN", "program": "dft", "energy_above_hull_meV_per_atom": 7, "magnetic_order": "none"}, "run_times": {"this_property": ["r²SCAN single point with electric field gradients (6 atoms, 512 k-points): 10 s on 4 vCPUs (Intel Xeon)."]}}